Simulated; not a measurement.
{"formula": "SrCuSeF", "space_group": "P4/nmm", "property": "point defect", "of": {"defect": "F vacancy"}, "method": {"name": "HSE06 supercell at one k-point, with the atoms held where r²SCAN left them after a search in PBEsol, and corrected for its size", "program": "VASP 6.6.1, with our DFT code for the band gap and the permittivities, and pydefect 0.10.1 for the correction", "known_error": "Seven anion vacancies' levels were 0.5 eV from measured ones on average."}, "notes": ["Charges from +1 to −1 were calculated, in a supercell of 64 atoms whose images lie 11.5 Å apart. There, at one mean-value k-point, away from Γ, VASP relaxed six defect structures with PBEsol, and then, with r²SCAN, the best at each charge that the defect held. A relaxation stops, often at its first step in the second functional, once it is predicted to gain under 4 meV more in the first or 8 meV in the second, and that gain is counted. One that runs out of steps may have up to 50 meV left. The size correction (after Kumagai and Oba) uses a static permittivity of 11.5 to 12.7 by axis.", "The remaining notes are on the crystal's structure and ground state.", "r²SCAN puts Cu's and Ag's filled d levels too high, so such a compound's gap is typically 0.6 to 1.1 eV too narrow, and can close."], "caution": "Some of these results are doubtful; see the notes after them.", "structure": {"origin_choice": 2, "cell": {"a": 4.05, "c": 8.846}, "sites": [["Sr", "2c", 0.25, 0.25, 0.3392], ["Cu", "2a", 0.75, 0.25, 0], ["Se", "2c", 0.25, 0.25, 0.8318], ["F", "2b", 0.75, 0.25, 0.5]], "relaxed_in": "r²SCAN", "starting_structure": "a calculated one from the Materials Project"}, "values": {"host_band_gap_eV": 2.49, "stable_charges": [1, 0], "transition_levels": [{"charges": "+1/0", "above_valence_band_eV": 1.68, "below_conduction_band_eV": 0.8}]}, "ground_state": {"method": "r²SCAN", "program": "our DFT code", "energy_above_hull_meV_per_atom": 0, "magnetic_order": "none"}, "notes_on_the_results": {"notes": ["VASP then ran HSE06 on two of the defect's structures and on the perfect cell, with the atoms held. Those are the states that were stable in r²SCAN or might become so, and the hybrid hasn't tested any other charge. The valence-band top is the perfect cell's highest level, moved by r²SCAN's step from its k-point to the true top, and the gap of 2.5 eV is HSE06's by our DFT code.", "As the Fermi level rises through the gap, the defect's charge goes from +1 to 0. (+1/0) lies 1.68 eV above the valence-band top and 0.80 eV below the conduction-band bottom. No negative state was found to be stable in the gap.", "Counting from the valence-band top, the study from r²SCAN's energies, in the same gap, has (+1/0) at 1.67 eV.", "At a charge of +1, its 4 nearest Sr (at first 2.47 Å away) move about 0.15 Å outwards, and its 4 nearest F (at first 2.86 Å away) move about 0.15 Å inwards. At a charge of 0, with one unpaired electron and 67% of the atoms' spin on four Sr, its 4 nearest Sr (at first 2.47 Å away) move about 0.05 Å outwards, and its 4 nearest F (at first 2.86 Å away) move by under 0.05 Å on average.", "HSE06 often makes so wide a gap too narrow, by a few tenths of an eV or, in the widest, by over 2 eV, so levels may lie further from one edge or both than is given, and one just inside the true gap may be missed."]}, "run_times": {"this_property": ["Our DFT code, r²SCAN single point (8 atoms, 64 k-points): 6 s on 4 vCPUs (AMD EPYC).", "Our DFT code, HSE06 single point (8 atoms, 64 k-points): 15 s on 16 vCPUs (AMD EPYC).", "Our DFT code, r²SCAN single point with band energies (8 atoms, 128 k-points, bands at 4 k-points): 8 s on 4 vCPUs (AMD EPYC).", "Our DFT code, r²SCAN DFPT Γ-point phonons, permittivity and Born charges with their ground state (8 atoms, 100 k-points, further k-points of its own for the field's response): 36 s on 16 vCPUs (AMD EPYC).", "pydefect, finite-size charge corrections, 6 runs: 2 to 4 s each on 4 vCPUs (Intel Xeon), summing to 16 s.", "Its runs, timed or not, include those on the perfect crystal, and the semilocal search for the defect's structures."]}}